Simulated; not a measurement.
{"material": "amorphous Hf₉₃Si₇ oxide", "nominal_atomic_percent": {"Hf": 31.0, "O": 66.67, "Si": 2.33}, "how_its_cells_were_made": "The learned potential PET-MAD-S 1.6 cooled 6 melts of about 100 atoms (starting temperature 4300 to 4500 K) at 96 to 98 K/ps, with its pressure corrected to DFT's, to 45% of their starting temperature, and then to 300 K in a few ps. VASP, in r²SCAN+rVV10 without spin, then relaxed each glass's atoms and volume at 0 K. Springs kept the hot anions from pairing. So fast a quench leaves more disorder than a real glass has, and the composition may really crystallise or unmix.", "cell": "Number 3 of 6. One cell's values scatter about the glass's.", "atoms_in_the_cell": {"Hf": 31, "O": 66, "Si": 2}, "structure": {"method": "A learned potential's quench, last relaxed in r²SCAN+rVV10 by our DFT code.", "cubic_cell_side_angstrom": 10.69, "positions_angstrom": {"Hf": [[1.39, 7.33, 2.82], [5.48, 2.3, 0.24], [9.47, 8.46, 8.31], [1.19, 5.77, 9.77], [0.92, 8.81, 5.67], [3.7, 6.16, 7.32], [2.53, 1.31, 0.46], [6.03, 9.82, 0.16], [9.33, 3.23, 8.56], [8.82, 7.14, 5.13], [10.01, 1.04, 6.24], [8.9, 0.45, 0.49], [3.67, 9.76, 2.69], [3.94, 7.28, 0.36], [3.21, 9.3, 8.44], [5.22, 6.8, 3.97], [7.97, 1.9, 3.81], [5.0, 2.5, 4.12], [0.69, 9.16, 0.17], [4.41, 10.16, 5.77], [7.12, 4.86, 2.06], [10.19, 4.4, 3.71], [6.4, 4.8, 6.44], [3.16, 4.6, 2.33], [6.37, 8.33, 7.79], [6.87, 0.79, 7.45], [4.19, 2.32, 7.85], [8.45, 7.67, 2.02], [7.03, 5.68, 9.66], [0.34, 0.87, 3.16], [0.56, 5.45, 6.7]], "O": [[10.68, 4.82, 0.44], [8.11, 8.2, 6.76], [6.65, 3.91, 0.31], [5.9, 6.32, 7.92], [5.0, 8.67, 1.52], [4.7, 8.72, 4.27], [6.59, 6.79, 2.54], [4.39, 8.19, 7.06], [6.99, 0.97, 0.27], [1.27, 2.67, 10.42], [9.86, 2.33, 4.45], [8.06, 0.97, 5.64], [2.48, 9.75, 6.56], [2.65, 5.6, 0.54], [2.1, 6.83, 6.26], [4.5, 0.38, 0.83], [4.89, 8.68, 9.61], [7.83, 9.33, 0.96], [7.84, 7.49, 9.18], [7.7, 4.34, 8.07], [8.09, 6.01, 0.66], [3.13, 3.31, 4.1], [4.76, 4.2, 7.51], [6.93, 6.32, 5.2], [2.16, 10.3, 9.89], [4.57, 5.66, 5.54], [9.73, 9.85, 9.83], [5.18, 4.61, 2.99], [2.36, 8.51, 1.26], [10.52, 8.0, 1.64], [9.51, 5.16, 5.54], [5.38, 6.09, 10.62], [8.74, 1.35, 8.04], [4.36, 0.14, 7.93], [8.96, 0.74, 2.51], [0.29, 7.61, 9.53], [4.33, 0.53, 3.99], [1.4, 1.47, 4.86], [6.08, 2.1, 8.77], [3.74, 2.89, 1.44], [2.87, 7.3, 9.22], [9.44, 2.5, 10.6], [0.35, 2.84, 2.21], [10.48, 9.92, 7.16], [7.01, 9.99, 8.86], [10.32, 5.07, 8.52], [3.75, 2.2, 9.77], [8.33, 8.48, 3.78], [0.15, 7.38, 4.37], [6.67, 3.35, 5.03], [2.14, 8.93, 3.87], [2.28, 0.57, 2.35], [2.13, 5.06, 8.12], [10.57, 2.79, 7.13], [8.48, 3.59, 2.79], [1.09, 4.17, 5.19], [10.53, 10.28, 4.65], [3.53, 6.64, 2.71], [6.25, 9.82, 6.36], [10.4, 7.36, 6.8], [2.66, 2.64, 6.7], [1.26, 5.28, 2.91], [5.19, 1.55, 6.09], [8.99, 5.96, 3.14], [6.24, 2.05, 2.66], [0.25, 0.24, 1.08]], "Si": [[2.04, 2.87, 5.26], [0.06, 3.24, 0.64]]}}, "density": {"method": "The volume that VASP's r²SCAN+rVV10 gave after the learned potential's quench.", "known_error": "It was 4% from the measured density (root mean square) in 45 oxide glasses and dense films.", "g_per_cm3": 9.03}, "thermal_conductivity": {"method": "Calculated by the harmonic theory of Allen and Feldman, in r²SCAN+rVV10 without spin, by our plane-wave PAW DFT code. That relaxed the cell's atoms again at its volume, to 0.003 eV/Å, and found its force constants by perturbation theory, at 500 eV and Γ. They were interpolated to 4×4×4 wavevectors, with the long-ranged forces of the Born charges. A mode's diffusivity sums its couplings to the others by the heat flux, and we gave that sum's delta function a Gaussian's standard deviation of 1.2 meV, which is four spacings of the lower half of the modes. The modes have Bose–Einstein statistics, and the structure is frozen at every temperature. Anharmonicity, the long free paths of sound waves, any electrons' heat and a film's interfaces are left out.", "known_error": "It usually reads low, and it failed its check on films. For about 55 bulk oxide glasses at room temperature, it gave a median 0.8 of the measured value, and 0.65 to 1.1 for eight in ten. About a quarter of those were measured as diffusivities, which we multiplied by our own heat capacities. For 19 oxide and nitride films the median was 0.8 too, but that range was 0.5 to 1.6, and it predicted the changes between one laboratory's films no better than assuming none. In–Zn and In–Ga–Zn oxides read 0.45 to 0.75, and no oxide of Hf or Zr could be checked. Other temperatures are nearly unchecked, and the cold values can be much lower still, as Si₃N₄'s was at 100 K.", "at_300_k_w_per_m_k": 0.804, "along_x_y_and_z_at_300_k_w_per_m_k": [0.849, 0.765, 0.798], "by_temperature_w_per_m_k": {"100 K": 0.398, "150 K": 0.546, "200 K": 0.66, "250 K": 0.744, "300 K": 0.804, "400 K": 0.879, "500 K": 0.921, "600 K": 0.947}}, "dielectric_response": {"method": "Perturbation theory in r²SCAN+rVV10 by our DFT code, on a shifted 2×2×2 mesh, with the ions' part from the harmonic modes at Γ. One soft mode can dominate that part in a cell.", "known_error": "These weren't themselves checked against measurements. In 356 oxide cells both constants were a median 2% above those of a method in VASP, whose static constant erred by about 25% against measured oxides. That one was 1.6 to 1.8 times too high for five of nine films with much La or Zr, and only 0.4 to 0.6 of the four highest measured constants, those of Nb₂O₅, SrTa₂O₆, LaLuO₃ and a bismuth borate.", "electronic_dielectric_constant": 4.24, "static_dielectric_constant": 17.1, "mean_born_charges_e": {"Hf": 4.96, "O": -2.44, "Si": 3.61}}, "run_times": ["r²SCAN+rVV10 relaxation, perturbation theory with a field and Allen–Feldman sums in our DFT code (99 atoms): 763 s on 16 vCPUs (AMD EPYC)."]}